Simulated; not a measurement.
{"formula": "Y2CuSi3", "space_group": "Imm2", "property": "plasma frequency and Fermi velocity", "method": {"name": "r²SCAN", "program": "The DFT code and BoltzTraP2 26.3.1", "known_error": "In our tests on 28 metals, its plasma frequencies missed the measured ones by 13% in the median and were mostly too high, most of all in the magnets Fe and FeSn, at 1.7 and 2.6 times the measured."}, "notes": ["BoltzTraP2 interpolated the bands from 322 irreducible k-points. The sums over the Fermi surface are at 300 K, without spin–orbit coupling. The plasma frequency is Drude's, unscreened. All electrons are taken to have one mean free path λ, which isn't calculated. Correlations that make electrons heavier are left out."], "structure": {"cell": {"a": 3.98, "b": 4.073, "c": 13.802}, "sites": [["Y", "2a", 0, 0, 0], ["Y", "2b", 0, 0.5, 0.2556], ["Cu", "2a", 0, 0, 0.5895], ["Si", "2a", 0, 0, 0.4261], ["Si", "2b", 0, 0.5, 0.6654], ["Si", "2b", 0, 0.5, 0.8335]], "relaxed_in": "r²SCAN", "starting_structure": "a guess, made by putting other elements into another crystal's structure, and relaxing or resizing it with learned potentials"}, "values": {"plasma_frequency_eV": 3.84, "rms_fermi_velocity_1e5_m_per_s": 5.74, "resistivity_times_mean_free_path_1e-16_ohm_m2": 20.5, "lowest_plasma_frequency_eV": 3.21, "highest_plasma_frequency_eV": 4.29, "resistivity_times_mean_free_path_along_best_axis_1e-16_ohm_m2": 15.5, "resistivity_times_mean_free_path_along_worst_axis_1e-16_ohm_m2": 29.4}, "ground_state": {"method": "r²SCAN", "program": "dft", "energy_above_hull_meV_per_atom": 31, "magnetic_order": "none"}, "notes_on_the_results": {"notes": ["The plasma frequency is 4.29 eV along a, 3.94 along b and 3.21 along c, with a root mean square of 3.84. On their own k-mesh, these sums have 0.32 states per eV and atom at the Fermi level.", "The resistivity times λ is 15.5 × 10⁻¹⁶ Ω m² along a, 21.0 along b and 29.4 along c, with a harmonic mean of 20.5.", "The remaining notes are on the crystal's structure and ground state.", "The crystal lies 31 meV per atom above another structure of this formula, one from OQMD in space group Fmmm."]}, "run_times": {"this_property": ["r²SCAN single point with band energies (6 atoms, 392 k-points, bands at 130 k-points): 32 s on 4 vCPUs (Intel Xeon).", "r²SCAN single point with band energies, 2 runs (6 atoms, 392 k-points): 18 s (bands at 320 k-points) and 21 s (bands at 322 k-points) on 16 vCPUs (Intel Xeon).", "BoltzTraP2, band interpolation and Boltzmann transport, 2 runs (6 atoms, 3 bands): 6 s (130 irreducible k-points) and 9 s (322 irreducible k-points) on 4 vCPUs (AMD EPYC).", "Together these used 14 vCPU-minutes."]}}